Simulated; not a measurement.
{"step": "cyclo[CH(SiI2)CHCHCHCH]* → cyclo[CH(SiI)CHCHCHCH]* + I*", "face": "NiSi(010)", "about": "Part of a network of reactions for the thermal atomic layer deposition of NiSi on itself. The slab was cut from the crystal at rev-vdW-DF2's lattice (a = 5.156, b = 3.364, c = 5.600 Å), and is 6.7 Å thick, with its lowest 40% of atoms held and Ni and Si outermost. In rev-vdW-DF2 its surface energy is 16% above that of the lowest face that was tried, (111), at chemical potentials midway between those of the film's equilibria with its two neighbouring solids. In rev-vdW-DF2's tests of this slab with Cl, CO and an adatom, a finer k-mesh than the energies' moved an energy of adsorption by up to 0.01 eV (0.9%), a wider cell (where the site was the same) by 0.05 eV (3.9%), and more held layers by 0.03 eV (2.3%), where the percentages are of those energies' mean size. Large adsorbates in the wide cell also shift the top atoms sideways, by up to 0.5 Å, which those tests don't cover. ", "method": "Plane-wave PAW DFT in our DFT code. rev-vdW-DF2 made the structures and vibrations, from starts that learned potentials proposed, and r²SCAN+rVV10, optB88-vdW and RPBE are single points on those structures. optB88-vdW is close kin to rev-vdW-DF2, so their agreement shows little, and RPBE has no dispersion, so it binds large fragments too weakly. A star marks what is adsorbed. Each fragment is alone in its cell on a clean face, where a film that grows is crowded and rough. Energies are electronic, with no zero-point energy unless they say so. The slab is Ni40Si40, with its lowest 32 atoms held, in a cell of 1.16 nm² by 22.5 Å, with a dipole correction. Its k-mesh is 2×2 shifted for structures and 3×3 shifted for energies, which are extrapolated from a Gaussian smearing of 0.2 eV. Each energy had a search for lower electronic states. rev-vdW-DF2's also tested for a magnet, and the other methods have spin only where it found one. Wavenumbers are with the slab held still, so by the reduced mass the stretch of a bond to one of its atoms is too low, by up to about half where that atom is much the lighter. Reactants and products are each at their lowest found, and apart, from runs that aren't among those timed here. Atoms count as bonded within 1.22 times the sum of their covalent radii plus 0.1 Å, and hollows of different stacking aren't told apart.", "search": "The learned potential PET-MAD began 18 scans and 40 guesses with the bonds half made, and refined the lowest, which it also tried at 24 other places. Another learned potential climbed from 32 copies of the lowest tops. DFT tried 2 of the lowest paths, and a lower one may exist. Moves between sites and conformers are taken to be faster than the step. One calculator jumped between all these structures, which is the likely cause of any warning on its trajectory's energy.", "known_errors": ["Against 15 barriers of small molecules on Ru, Rh, Ir and NiAl, derived from measurements (three are those of functionals that match molecular beams, one of them RPBE), the mean absolute error was 0.41 eV (46% of the mean size) in rev-vdW-DF2, 0.50 (55%) in r²SCAN+rVV10, 0.35 (39%) in optB88-vdW and 0.16 (18%) in RPBE. On average rev-vdW-DF2 put the 7 from the gas 0.56 eV (77%) too low, the 5 splittings on the surface 0.29 eV (31%) too low and the 3 recombinations 0.28 eV (22%) too high. In rev-vdW-DF2, 29 differences between them of over 0.2 eV (0.87 on average) were 58% off, and 86% had the right sign. So rev-vdW-DF2 missed our pass mark (0.2 eV and 25%, with differences under 50% off and 85% right in sign). RPBE met it. Trends between faces are barely tested. No measured case had a halogen, a precursor or a large ligand, or was on Mo or a silicide.", "A random 162 steps were searched again on PET-MAD alone, about three times as hard and from another seed. In rev-vdW-DF2 its top was over 0.1 eV lower (about 14% of a typical barrier) in 24, and that much higher in 11. Only 10 of the lower ones were converged saddles that lead to the products, and those were at most 0.5 eV lower.", "As a test of the program alone, VASP made r²SCAN+rVV10 single points on the same structures for 1099 steps of smaller fragments without spin. Its barriers differed from our DFT code's by a mean 0.004 eV (0.6% of their mean size), and by at most 0.03."], "outcome": "The top is a saddle that was converged on DFT's forces, with a negative curvature along its mode. DFT relaxations from its two sides gave the structures before and after it. Those could stop at 0.05 eV/Å, so either may be a shelf and no true minimum. The I–Si distance is already 3.25 Å in the minimum before this saddle, as such a bond is stretched in the reactant too. DFT also followed that first stretch, and its top lies 0.05 eV lower in rev-vdW-DF2.", "top_above_the_reactants_eV": {"rev-vdW-DF2": 0.1, "r²SCAN+rVV10": 0.12, "optB88-vdW": 0.08, "RPBE": 0.07, "range": "0.05 eV, of values near zero (0.04 eV without RPBE)"}, "reaction_energy_eV": {"rev-vdW-DF2": -0.24, "r²SCAN+rVV10": -0.37, "optB88-vdW": -0.25, "RPBE": -0.43, "range": "0.19 eV, 59% of their mean size (0.13 eV without RPBE)", "signs": "agree"}, "rates": {"about": "By transition-state theory, at kT/h over the highest in free energy of the top and the two sides, with no tunnelling, diffusion or count of equivalent paths. Where two fragments meet, a constant is per site, and is to be multiplied by both coverages. The adsorbate's atoms vibrate harmonically on a rigid slab, with imaginary modes and those under 50 cm⁻¹ raised to that, which understates the entropy of what is loosely bound.", "°C": [200, 300, 400], "forward": {"rev-vdW-DF2_zero_point_change_to_the_top_eV": -0.01, "rev-vdW-DF2_prefactor_over_the_top_at_300_°C_per_s": "1.9e+12", "log10_rate_constant_per_s": {"rev-vdW-DF2": [11.3, 11.5, 11.6], "r²SCAN+rVV10": [11.1, 11.3, 11.5], "optB88-vdW": [11.5, 11.6, 11.7], "RPBE": [11.6, 11.7, 11.8], "range": [0.5, 0.4, 0.3], "range_without_RPBE": [0.4, 0.3, 0.2]}}, "backward": {"rev-vdW-DF2_zero_point_change_to_the_top_eV": 0.0, "rev-vdW-DF2_prefactor_over_the_top_at_300_°C_per_s": "1.2e+12", "log10_rate_constant_per_s": {"rev-vdW-DF2": [8.4, 9.0, 9.5], "r²SCAN+rVV10": [6.8, 7.7, 8.4], "optB88-vdW": [8.5, 9.1, 9.6], "RPBE": [6.7, 7.7, 8.3], "range": [1.8, 1.4, 1.3], "range_without_RPBE": [1.7, 1.4, 1.2]}}}, "in_rev-vdW-DF2": {"apart": {"cyclo[CH(SiI2)CHCHCHCH]*": "Si to 2 Ni; I to 2 Ni; C to 1 Si (×2); C to 1 Ni (×2)", "I*": "I to 1 Ni and 2 Si", "cyclo[CH(SiI)CHCHCHCH]*": "Si to 1 Ni and 2 Si; C to 1 Si (×2); C to 1 Ni (×2)"}, "along_the_path": {"before": {"eV_against_the_top_on_the_structures_mesh": -0.1, "parting_I1–Si2_Å": 3.25, "bonded": "I to 2 Ni; Si to 2 Ni; C to 1 Si (×2); C to 1 Ni (×2)"}, "top": {"eV_against_the_top_on_the_structures_mesh": 0.0, "parting_I1–Si2_Å": 3.4, "bonded": "I to 1 Ni; Si to 2 Ni; C to 1 Si (×2); C to 1 Ni (×2)"}, "after": {"eV_against_the_top_on_the_structures_mesh": -0.12, "parting_I1–Si2_Å": 3.65, "bonded": "I to 1 Ni and 1 Si; Si to 2 Ni; C to 1 Si (×2); C to 1 Ni (×2)"}}, "at_the_top": {"bonds_to_the_slab_Å": {"I1–Ni(s)": [2.63], "Si2–Ni(s)": [2.19, 2.33], "C6–Si(s)": [1.93], "C8–Ni(s)": [2.15], "C10–Ni(s)": [2.26], "C12–Si(s)": [1.96]}, "own_bonds_Å": {"Si2–I3": 2.49, "Si2–C4": 1.91, "C4–C6": 1.54, "C6–C8": 1.53, "C8–C10": 1.39, "C4–C12": 1.55, "C10–C12": 1.51}, "bader_charge_e": -1.24, "bader_charges_e": {"I1": -0.31, "Si2": 1.38, "I3": -0.49, "C4": -0.63, "C6": -0.59, "C8": -0.14, "C10": -0.1, "C12": -0.57}, "work_function_eV": {"clean": 5.01, "with_it": 4.62}, "d_band_centre_of_the_bonded_atoms_when_clean_eV": -1.77, "largest_move_of_a_slab_atom_Å": 0.28, "wavenumbers_cm-1": "32i 24 39 55 87 96 163 179 195 282 300 362 385 406 477 594 648 716 731 763 840 894 899 921 984 1008 1035 1057 1124 1147 1208 1218 1262 1413 2898 2955 3002 3081 3105", "structure_Å": "I1 0.00 0.00 2.22; Si2 2.10 -2.63 1.75; I3 1.01 -3.64 3.74; C4 3.77 -1.95 2.36; H5 3.75 -1.95 3.47; C6 5.00 -2.77 1.91; H7 5.13 -3.72 2.43; C8 6.14 -1.77 2.07; H9 7.12 -2.04 2.48; C10 5.63 -0.48 1.97; H11 6.16 0.42 2.26; C12 4.12 -0.51 1.87; H13 3.65 0.26 2.51; Ni(s) 1.11 -1.22 0.17; Ni(s) 1.69 -3.72 -0.11; Si(s) 5.31 -2.90 0.01; Ni(s) 6.77 -1.10 0.13; Si(s) 3.34 -0.22 0.10"}}, "run_times": ["a search for a fragment's poses with the learned potential PET-MAD (93 atoms): 789 s on 16 vCPUs (AMD EPYC).", "a search for a step's saddles with the learned potential PET-MAD (93 atoms): 1,263 s on 16 vCPUs (AMD EPYC).", "rev-vdW-DF2 search for a saddle and its ends in our DFT code, with the learned potential PET-MAD choosing the steps, 2 runs (93 atoms): 486 to 1,533 s each on 16 vCPUs (Intel Xeon).", "rev-vdW-DF2 relaxation of a slab in our DFT code (80 atoms): 40 s on 16 vCPUs (Intel Xeon).", "rev-vdW-DF2 single point on a slab in our DFT code, with a search for lower electronic states, 3 runs (80 to 93 atoms): 25 to 1,445 s each on 16 vCPUs (AMD EPYC, Intel Xeon).", "r²SCAN+rVV10 single point on a slab in our DFT code, with a search for lower electronic states, 2 runs (80 to 93 atoms): 135 to 243 s each on 16 vCPUs (AMD EPYC, Intel Xeon).", "optB88-vdW single point on a slab in our DFT code, with a search for lower electronic states, 2 runs (80 to 93 atoms): 48 to 62 s each on 16 vCPUs (AMD EPYC, Intel Xeon).", "RPBE single point on a slab in our DFT code, with a search for lower electronic states, 2 runs (80 to 93 atoms): 28 to 32 s each on 16 vCPUs (AMD EPYC).", "searches for saddles and their ends with a learned potential, and not DFT (93 atoms): 29 s on one shared H100.", "rev-vdW-DF2 force constants of an adsorbate by finite differences in our DFT code, 3 runs (93 atoms): 317 to 391 s each on 16 vCPUs (AMD EPYC)."]}